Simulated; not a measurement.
{"formula": "FrK5F6", "space_group": "C2/m", "property": "electric field gradients and quadrupole couplings", "method": {"name": "r²SCAN", "program": "dft", "known_error": "In our tests on 74 crystals, 83 quadrupole couplings of various elements lay typically 10% from the measured ones, and within 25% four times in five, though small ones can be far off."}, "notes": ["The gradients are for atoms at rest. Vzz is the tensor's principal value of largest size. A coupling is the size of eQVzz/h, for the isotope's tabulated quadrupole moment Q (Stone, IAEA, INDC(NDS)-0833, 2021). A site's number counts its element's sites in the structure's order.", "We haven't compared a gradient at Fr with measurement, so the known error doesn't cover it.", "The values leave out spin–orbit coupling.", "The remaining notes are on the crystal's structure and ground state.", "Nearly all the compounds of Fr from which the hull is built are copies of like elements' compounds, so a missing competing phase is likelier than usual.", "The gap of a halide in r²SCAN is typically 25 to 35% too narrow, by our tests.", "With spin–orbit coupling a gap in r²SCAN is usually too narrow, so it needn't be nearer the real one than the gap without."], "caution": "Some of these results are doubtful; see the notes after them.", "values": {"sites": {"Fr": {"Vzz_1e21_V_per_m2": 4.84, "asymmetry": 0.51}, "K1": {"Vzz_1e21_V_per_m2": -2.55, "asymmetry": 0.93, "Vzz_axis": "towards a neighbouring F", "isotope": "39K", "quadrupole_coupling_size_MHz": 3.72, "highest_NQR_line_MHz": 2.11}, "K2": {"Vzz_1e21_V_per_m2": -1.06, "asymmetry": 0.27, "Vzz_axis": "at 50° to its shortest bond (to F)", "isotope": "39K", "quadrupole_coupling_size_MHz": 1.54, "highest_NQR_line_MHz": 0.779}, "K3": {"Vzz_1e21_V_per_m2": 1.69, "asymmetry": 0.31, "Vzz_axis": "at 78° to its shortest bond (to F)", "isotope": "39K", "quadrupole_coupling_size_MHz": 2.46, "highest_NQR_line_MHz": 1.25}, "F1": {"Vzz_1e21_V_per_m2": -1.16, "asymmetry": 0.52}, "F2": {"Vzz_1e21_V_per_m2": -1.18, "asymmetry": 0.24}}}, "structure": {"cell": {"a": 6.731, "b": 11.629, "c": 6.705, "beta": 109.72}, "sites": [["Fr", "2a", 0, 0, 0], ["K", "2d", 0, 0.5, 0.5], ["K", "4g", 0, 0.3331, 0], ["K", "4h", 0, 0.1654, 0.5], ["F", "4i", 0.2694, 0, 0.7349], ["F", "8j", 0.2326, 0.32, 0.7408]], "relaxed_in": "r²SCAN", "starting_structure": "a guess, made by putting other elements into another crystal's structure, with its cell estimated from like compounds, by learned potentials and a fit to DFT's volumes"}, "ground_state": {"method": "r²SCAN", "program": "dft", "energy_above_hull_meV_per_atom": 28, "magnetic_order": "none"}, "notes_on_the_results": {"notes": ["Where the asymmetry is near 1, Vzz's sign and axis say little."]}, "run_times": {"this_property": ["r²SCAN single point with electric field gradients (12 atoms, 180 k-points): 46 s on 4 vCPUs (Intel Xeon)."]}}